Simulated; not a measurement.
{"formula": "RhI2Cl", "space_group": "C2/m", "property": "one free layer's structure and bands, and the energy to peel it off the crystal", "method": {"name": "r²SCAN+rVV10, with HSE06 for the gap that is marked so", "program": "dft", "known_error": "In our tests its exfoliation energies lay within the wide scatter of measurements for three crystals and 35% under the one measurement for a fourth, the gaps of 11 monolayers were on average a fifth narrower than tunnelling spectra give on a substrate (which itself narrows them), and the ionisation energies of three dichalcogenides were within 0.15 eV of the usual values on a substrate, so that with the narrow gaps their affinities came out 0.4 to 0.6 eV too large, while wide-gap BN's ionisation energy was 1.5 eV too small. Those tests were all without HSE06."}, "notes": ["Here k is in the reciprocal vectors of the layer's cell.", "The layer's other figures leave out spin–orbit coupling.", "The shortest contact between the crystal's layers is I–I.", "The layer was relaxed with about 14 Å of vacuum between its images, keeping its symmetry, and wasn't tested for distortions or unstable vibrations. Its cell is converged to about 0.3% by its stress, with any steps made between relaxations in fixed cells.", "The space group and the ground state are the bulk crystal's, as are the sizes of the errors in the later notes, though their warnings about the method hold for the layer too."], "caution": "Some of these results are doubtful; see the notes after them.", "structure": {"free_layer": {"layer_group_in_its_standard_setting": "c2/m11", "cell": {"a": 6.48, "b": 6.48, "gamma": 118.12}, "columns": ["element", "x", "y", "height_Å"], "atoms": [["Rh", 0.1603, 0.8397, 0.0], ["Rh", 0.8397, 0.1603, 0.0], ["I", 0.1532, 0.504, -1.506], ["I", 0.504, 0.1532, -1.506], ["I", 0.496, 0.8468, 1.506], ["I", 0.8468, 0.496, 1.506], ["Cl", 0.8641, 0.8641, -1.328], ["Cl", 0.1359, 0.1359, 1.328]], "relaxed_in": "r²SCAN+rVV10"}, "bulk_crystal": {"cell": {"a": 6.677, "b": 11.107, "c": 6.715, "beta": 108.03}, "sites": [["Rh", "4g", 0, 0.1604, 0], ["I", "8j", 0.2431, 0.3259, 0.2334], ["Cl", "4i", 0.2001, 0, 0.211]], "relaxed_in": "r²SCAN+rVV10", "starting_structure": "a calculated one, made by putting other elements into a structure from the Materials Project or the Crystallography Open Database and relaxing it with the learned potential PET-OMat"}}, "values": {"exfoliation_energy_meV_per_Å2": 14.0, "exfoliation_energy_meV_per_atom": 65, "exfoliation_energy_from_a_better_stacking_meV_per_Å2": 15.2, "layer_band_gap_eV": 1.49, "layer_gap_is_direct": null, "layer_least_direct_gap_eV": 1.59, "layer_least_direct_gap_at": "a point near k = (0.21, 0.19)", "layer_band_gap_hse06_eV": 2.45, "layer_band_gap_with_spin_orbit_eV": 1.45, "layer_ionisation_energy_eV": 6.02, "layer_electron_affinity_eV": 4.53, "layer_magnetic_order": "none", "layer_thickness_between_outermost_nuclei_Å": 3.01, "layer_strain_when_freed_percent": {"least": -0.2, "greatest": 0.1}, "layer_spacing_in_the_crystal_Å": 6.39, "shortest_contact_between_layers_Å": 3.93}, "ground_state": {"method": "r²SCAN+rVV10", "program": "dft", "energy_above_hull_meV_per_atom": 13, "magnetic_order": "none"}, "notes_on_the_results": {"notes": ["By an estimate from runs of rigid layers, the crystal would gain 1.2 meV/Å² by sliding its layers to another stacking.", "The layer's gap comes out indirect, with its valence top at a point near k = (0.38, −0.01) and its conduction bottom at k = (0.5, −0.5), but by under 0.1 eV, too little for the method to settle.", "In HSE06, by the DFT code, at the same positions and without spin–orbit coupling, the layer's gap is 2.45 eV, direct or nearly so. The crystal's gap in HSE06 is 1.82 eV.", "In the DFT code's r²SCAN+rVV10, the layer's gap is 1.45 eV with spin–orbit coupling and 1.49 eV without.", "The remaining notes are on the crystal's structure and ground state.", "In our tests on compounds of Rh, Ir, Pd, Pt or Au with oxygen or a halogen, so narrow a gap in r²SCAN+rVV10 was typically 45 to 65% narrower than HSE06's, which may itself be too wide."]}, "run_times": {"this_property": ["r²SCAN+rVV10 single point, 13 runs (8 atoms): from 14 s (12 k-points, cell with vacuum) to 25 s (80 k-points) on 4 vCPUs (Intel Xeon), summing to 4.2 min.", "r²SCAN+rVV10 relaxation in a fixed cell, 4 runs (8 atoms, 16 k-points, cell with vacuum): from 5 s to 11 s (both of those: 5 steps) on 16 vCPUs, summing to 34 s.", "r²SCAN+rVV10 single point with band energies, 6 runs (8 atoms, 16 k-points, cell with vacuum): from 10 s (bands at 30 k-points) to 23 s (bands at 42 k-points) on 16 vCPUs, summing to 97 s.", "HSE06 single point with band energies (8 atoms, 30 k-points, bands at 2 k-points): 27 s on 32 vCPUs (Intel Xeon).", "HSE06 single point with band energies (8 atoms, 64 k-points, bands at 4 k-points): 44 s on 16 vCPUs (Intel Xeon).", "r²SCAN+rVV10+SOC single point with band energies (8 atoms, 12 k-points, bands at 14 k-points, cell with vacuum): 13 s on 16 vCPUs (Intel Xeon).", "Together these used 82 vCPU-minutes."]}}